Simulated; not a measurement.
{"formula": "Ag2VO2(AsO4)", "space_group": "P-1", "property": "lattice thermal conductivity", "of": {"temperature_K": 600}, "method": {"name": "the phonons' Boltzmann equation with three-phonon, four-phonon and isotope scattering, and wave-like tunnelling between branches, on forces from r²SCAN", "program": "The DFT code, phono3py 4.13 and FourPhonon 1.3, with our own scripts for the force constants", "known_error": "In our tests near 300 K, some in PBEsol, crystals that were too anharmonic for this method or had imaginary modes came out at 0.3 to 4 times the measured value."}, "notes": ["The crystal is taken as perfectly ordered, and any mixing of its elements on one kind of site, as in a solid solution, would usually lower the conductivity, and greatly if their masses differ widely.", "An element's sites are numbered in the order in which the structure lists them.", "Wavevectors q are in the reciprocal axes of the conventional cell.", "The remaining notes are on the crystal's structure and ground state.", "r²SCAN puts Cu's and Ag's filled d levels too high, so such a compound's gap is typically 0.8 to 1.5 eV too narrow, and can close."], "caution": "Some of these results are doubtful; see the notes after them.", "values": {"conductivity_W_per_m_K": null}, "structure": {"cell": {"a": 6.424, "b": 6.376, "c": 7.098, "alpha": 92.69, "beta": 115.85, "gamma": 89.47}, "sites": [["Ag", "2i", 0.1098, 0.3851, 0.2106], ["Ag", "2i", 0.3136, 0.5956, 0.6514], ["V", "2i", 0.1196, 0.08, 0.7296], ["As", "2i", 0.3461, 0.8504, 0.1906], ["O", "2i", 0.0022, 0.7952, 0.4999], ["O", "2i", 0.1653, 0.9966, 0.2579], ["O", "2i", 0.2103, 0.2685, 0.9083], ["O", "2i", 0.2259, 0.8114, 0.926], ["O", "2i", 0.3963, 0.6191, 0.3075], ["O", "2i", 0.4075, 0.0053, 0.7201]], "relaxed_in": "r²SCAN", "starting_structure": "a calculated one from the Materials Project"}, "ground_state": {"method": "r²SCAN", "program": "dft", "energy_above_hull_meV_per_atom": 1, "magnetic_order": "none"}, "notes_on_the_results": {"notes": ["The conductivity isn't settled, since at 600 K the calculated widths of its phonons are on average 22.4% of their frequencies, counting none as over 100%, and we trust this perturbation theory only up to 8%. Without four-phonon scattering, whose calculated rates are unsure once they are so high, the mean width would be 11.6%. The fitted force constants give no imaginary phonon.", "The solution itself came to 0.81 W/(m K), as a mean over directions. That and the figures below may be far off, and count as no values. In our tests, crystals that were too anharmonic mostly came out at 0.4 to 0.9 times their measured conductivities, but CuI at 4 times. The force constants were fitted to the forces in 142 randomly displaced supercells, with Born charges found by perturbation theory with r²SCAN.", "By direction, the solution came to 1.16 W/(m K) along a, 0.60 along b and 0.72 along c, and its principal values are 0.56, 0.69 and 1.17. The lowest lies 31° from the normal to a and c.", "The heat capacity is 2.91 MJ/(m³ K). In displacements as large as classical thermal motion's, the cubic forces are 23% of the harmonic ones. The strongest bonds set that figure, which says little of a loosely held atom. Over all the modes, most of which carry little heat, the phonons' widths are on average 22.4% of their frequencies, and would be 11.6% without four-phonon scattering. Four-phonon collisions make 32% of the scattering of those that carry the heat.", "Half of the heat is carried by phonons below 208 cm⁻¹, and nine tenths below 775, in a spectrum that reaches 969 and whose widest gap runs from 541 to 710. Half is carried by free paths of over 0.25 nm, in modes that hold 12% of the heat capacity. Half is carried by phonons that are faster than 1.4 km/s, and half by those that live longer than 0.17 ps. These medians follow whichever modes still carry the heat, so more scattering can raise them. Those figures are of the mean over directions. In the worst one, half of the heat is carried by modes that hold 5.1% of the heat capacity, and the carriers' velocities have a median component that way of 0.80 km/s, and their lifetimes a median of 0.19 ps. In the best, those are 7.7%, 1.3 km/s and 0.17 ps.", "By frequency, in steps of 100 cm⁻¹ from zero, the shares of the heat are 26, 22, 13, 11, 11, 3, 0, 5 and 7%, with 2% above 900. By branch, counted from the lowest at each wavevector, the first 6 carry 4, 4, 1, 2, 1 and 1%, and the other 54 together 87%.", "These are the 8 modes with the largest shares of the heat on this mesh of 343 wavevectors, each with its number of equivalent wavevectors, its frequency, speed and lifetime, and their joint share: branch 2 at q = (0, 0, 1/7), ×2, 16 cm⁻¹, 2.2 km/s, 3.4 ps, 1.5%; branch 1 at q = (1/7, 0, 0), ×2, 15 cm⁻¹, 1.8 km/s, 3.1 ps, 1.0%; branch 2 at q = (1/7, 0, 0), ×2, 20 cm⁻¹, 2.1 km/s, 2.2 ps, 1.0%; branch 4 at q = (0, 1/7, 0), ×2, 32 cm⁻¹, 3.8 km/s, 0.32 ps, 0.5%; branch 1 at q = (0, 0, 1/7), ×2, 9 cm⁻¹, 1.6 km/s, 1.9 ps, 0.5%; branch 1 at q = (0, 1/7, 1/7), ×2, 19 cm⁻¹, 1.7 km/s, 1.8 ps, 0.4%; branch 6 at q = (0, 1/7, −1/7), ×2, 45 cm⁻¹, 2.3 km/s, 0.63 ps, 0.3%; branch 1 at q = (1/7, 1/7, 0), ×2, 19 cm⁻¹, 1.9 km/s, 0.99 ps, 0.3%. The modes nearest Γ also stand for the longer waves that the mesh misses, so their shares, and those of the lowest frequencies, depend on the mesh. The four-phonon rates are sampled at random, so the lifetime and share of a mode that is scattered mostly that way can be far off.", "It would be 15% higher without four-phonon scattering, the same with one isotope of each element, and the same by relaxation times. Tunnelling between modes gives 79% of it, or 0.64 W/(m K), which is left out of the shares of the heat above. In grains of 100 nm, whose walls scatter every phonon, it is 0.81 W/(m K), or 100% as much. That includes 0.64 W/(m K) of tunnelling, which was calculated again with the walls' scattering added to the modes' widths. Of the heat in those grains, tunnelling aside, half is carried below 210 cm⁻¹ and nine tenths below 776, and the lowest three branches carry 8%. With tunnelling, the conductivity within such a grain is 1.16 W/(m K) along a, 0.60 along b and 0.72 along c. Tunnelling isn't calculated again for the mean values without four-phonon scattering and with one isotope of each element, but is held at 0.64 W/(m K).", "By the fitted force constants, the lowest optical mode at Γ is 27 cm⁻¹, with 97% of its kinetic energy on Ag (71% on Ag2 and 26% on Ag1); and the lowest mode of the waves that double the cell, at q = (0, 0, 1/2), is 17 cm⁻¹, with 86% of its kinetic energy on Ag (51% on Ag2 and 35% on Ag1). Under 40 cm⁻¹ the fit can be off by tens of cm⁻¹, and can hide a weak instability. A mode can be low because its atoms are heavy, so these shares needn't show which atom is held most loosely.", "At 600 K its phonons are strongly damped. Heat then also shifts their frequencies, which is left out, and can change the value by a third or more.", "A separate calculation of its harmonic spectrum, by frozen waves, found no imaginary mode at its own wavevectors.", "The remaining notes are on the crystal's structure and ground state.", "The crystal's relaxation moved far from the starting structure."]}, "run_times": {"this_property": ["Drawing of randomly displaced supercells: 3 s on 4 vCPUs (AMD EPYC).", "r²SCAN single point, 146 runs: from 10 s (60 atoms, 9 k-points) to 64 s (100 atoms, 16 k-points) on 16 vCPUs, summing to 53 min.", "r²SCAN DFPT permittivity and Born charges with their ground state (20 atoms, 72 k-points, further k-points of its own for the field's response): 48 s on 16 vCPUs (AMD EPYC).", "phono3py and FourPhonon, phonon Boltzmann transport with three-phonon scattering and randomly sampled four-phonon processes, after a fit of force constants to given forces (20 atoms, 343 three-phonon q-points): 32 min on 16 vCPUs (AMD EPYC).", "Together these used 23 vCPU-hours."]}}